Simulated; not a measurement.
{"fragment": "SiOC(CH3)(CHC(CH3)(O))", "formula": "SiC5H7O2", "face": "Ir(111)", "about": "Part of a network of reactions for the thermal atomic layer deposition of Ir on itself. The slab was cut from the crystal at rev-vdW-DF2's lattice (a = 3.859 Å), and is 11.1 Å thick, with its lowest 67% of atoms held. In rev-vdW-DF2's tests of this slab with Cl, CO and an adatom, a finer k-mesh than the energies' moved an energy of adsorption by up to 0.02 eV (1.0%), a wider cell (where the site was the same) by 0.05 eV (2.3%), and more held layers by 0.06 eV (2.9%), where the percentages are of those energies' mean size.", "method": "Plane-wave PAW DFT. rev-vdW-DF2 made the structures and vibrations, from starts that learned potentials proposed, and r²SCAN+rVV10, optB88-vdW and RPBE are single points on those structures. optB88-vdW is close kin to rev-vdW-DF2, so their agreement shows little, and RPBE has no dispersion, so it binds large fragments too weakly. A star marks what is adsorbed. Each fragment is alone in its cell on a clean face, where a film that grows is crowded and rough. Energies are electronic, with no zero-point energy unless they say so. The slab is Ir96, with its lowest 64 atoms held, in a cell of 1.03 nm² by 30 Å, with a dipole correction. Its k-mesh is 2×2 shifted for structures and 3×3 shifted for energies, which are extrapolated from a Gaussian smearing of 0.2 eV. Each energy had a search for lower electronic states. rev-vdW-DF2's also tested for a magnet, and the other methods have spin only where it found one. Free molecules and solids were relaxed in rev-vdW-DF2 too, in cells and meshes of their own, and each method has one cutoff for them and the slab. Atoms count as bonded within 1.22 times the sum of their covalent radii plus 0.1 Å, and hollows of different stacking aren't told apart. Wavenumbers are with the slab held still, so by the reduced mass the stretch of a bond to one of its atoms is too low, by up to about half where that atom is much the lighter.", "search": "The learned potential PET-MAD relaxed 112 starts, which were made by docking it at random sites. It then tried 96 changes to the lowest. Another learned potential relaxed 144 more starts. DFT relaxed 5 of the proposed structures.", "known_errors": ["Against 9 binding energies of H, O and small molecules on Ru, Rh and Ir, derived from measurements, the mean absolute error was 0.33 eV (29% of the mean size) in rev-vdW-DF2, 0.49 (43%) in r²SCAN+rVV10, 0.33 (29%) in optB88-vdW and 0.29 (25%) in RPBE. In rev-vdW-DF2, all of them were too strong. RPBE's error is mostly that of NH₃ and two alkanes, which it binds too weakly or not at all. In rev-vdW-DF2, 7 differences between them of over 0.2 eV (0.61 on average) were 25% off, and 100% had the right sign. So rev-vdW-DF2 missed our pass mark (0.2 eV and 25%, with differences under 50% off and 85% right in sign). Trends between faces are barely tested. No measured case had a halogen, a precursor or a large ligand, or was on Mo or a compound.", "A random 75 early fragments were searched again, about three times as hard and from another seed. In rev-vdW-DF2 that found a state over 0.1 eV lower (3% of a mean formation energy) in 6 of them, by at most 0.8 eV. The larger ones among them had had about 50 to 65 starts on PET-MAD, where later ones have 112."], "first_starts_that_became_something_else_on_PET-MAD": {"cyclo[C(CH3)(CHC(CH3)(O))OSi]*": 32, "cyclo[C(CH3)CHC(CH3)OSiO]*": 8, "[CH3][C]([O])[CH]1[Si]2[O][C]12[CH3]*": 2, "acac* + Si*": 2, "others": 4}, "formation_energy_eV": {"reaction": "5 CH4(g) + 2 H2O(g) + SiH4(g) → SiOC(CH3)(CHC(CH3)(O))* + 10.5 H2(g)", "rev-vdW-DF2": 2.31, "r²SCAN+rVV10": 2.5, "optB88-vdW": 2.32, "RPBE": 5.26, "range": "2.95 eV, 95% of their mean size (0.19 eV without RPBE)", "signs": "agree"}, "in_rev-vdW-DF2": {"bonded": "O to 1 Ir; C to 1 Ir (×2); Si to 3 Ir", "bonds_to_the_slab_Å": {"O6–Ir(s)": [2.1], "C7–Ir(s)": [2.21], "C9–Ir(s)": [2.17], "Si15–Ir(s)": [2.3, 2.31, 2.43]}, "own_bonds_Å": {"C1–C5": 1.5, "C5–O6": 1.29, "C5–C7": 1.44, "C7–C9": 1.52, "C9–C10": 1.52, "C9–O14": 1.48, "O14–Si15": 1.66}, "bader_charge_e": 0.7, "bader_charges_e": {"C1": 0.01, "C5": 0.73, "O6": -1.06, "C7": -0.09, "C9": 0.3, "C10": 0.04, "O14": -1.28, "Si15": 1.8}, "work_function_eV": {"clean": 5.75, "with_it": 4.84}, "d_band_centre_of_the_bonded_atoms_when_clean_eV": -2.13, "largest_move_of_a_slab_atom_Å": 0.18, "wavenumbers_cm-1": "62 107 115 126 165 204 240 250 267 272 283 311 339 380 431 471 488 564 587 708 809 835 904 917 979 983 1022 1043 1121 1170 1330 1340 1341 1358 1409 1416 1421 1422 2913 2929 2993 3002 3025 3044 3047", "poses_and_their_eV_above_it_on_the_structures_mesh": [["O to 1 Ir; C to 1 Ir (×2); Si to 3 Ir", 0.0], ["O to 1 Ir; C to 1 Ir (×2); Si to 3 Ir", 0.02], ["C to 1 Ir (×3); O to 1 Ir; Si to 3 Ir", 0.09], ["O to 1 Ir; Si to 3 Ir", 0.09]], "structure_Å": "C1 0.00 0.00 3.35; H2 0.36 -0.20 4.37; H3 -0.66 0.88 3.37; H4 -0.56 -0.88 3.01; C5 1.20 0.23 2.48; O6 1.86 -0.82 2.12; C7 1.68 1.57 2.23; H8 1.11 2.34 2.76; C9 3.18 1.84 2.25; C10 4.05 0.94 3.13; H11 5.09 1.28 3.06; H12 3.72 1.04 4.18; H13 3.99 -0.11 2.82; O14 3.37 3.19 2.82; Si15 3.60 4.36 1.66; Ir(s) 2.25 -0.87 0.05; Ir(s) 0.87 1.51 0.18; Ir(s) 3.62 1.56 0.15; Ir(s) 2.12 3.88 -0.05; Ir(s) 5.10 3.83 0.00; Ir(s) 3.60 6.26 0.14"}, "run_times": ["a search for a fragment's poses with the learned potential PET-MAD (111 atoms): 953 s on 16 vCPUs (AMD EPYC).", "relaxations with a learned potential, and not DFT (111 atoms): 29 s on one shared H100.", "rev-vdW-DF2 relaxation of a slab, 6 runs (96 to 111 atoms): 58 to 456 s each on 16 vCPUs (AMD EPYC).", "rev-vdW-DF2 single point on a slab, with a search for lower electronic states, 4 runs (96 to 111 atoms): 37 to 833 s each on 16 vCPUs (AMD EPYC).", "r²SCAN+rVV10 single point on a slab, with a search for lower electronic states, 2 runs (96 to 111 atoms): 276 to 392 s each on 16 vCPUs (AMD EPYC).", "optB88-vdW single point on a slab, with a search for lower electronic states, 2 runs (96 to 111 atoms): 70 to 100 s each on 16 vCPUs (AMD EPYC).", "RPBE single point on a slab, with a search for lower electronic states, 2 runs (96 to 111 atoms): 52 to 63 s each on 16 vCPUs (AMD EPYC).", "rev-vdW-DF2 force constants of an adsorbate by finite differences in the DFT code, 3 runs (111 atoms): 1,099 to 1,202 s each on 16 vCPUs (AMD EPYC)."]}